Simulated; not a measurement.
{"formula": "IrPt2Sb6", "space_group": "P-31m", "property": "plasma frequency and Fermi velocity", "method": {"name": "r²SCAN", "program": "The DFT code and BoltzTraP2 26.3.1", "known_error": "In our tests on 28 metals, its plasma frequencies missed the measured ones by 13% in the median and were mostly too high, most of all in the magnets Fe and FeSn, at 1.7 and 2.6 times the measured."}, "notes": ["BoltzTraP2 interpolated the bands from 880 irreducible k-points. The sums over the Fermi surface are at 300 K, without spin–orbit coupling. The plasma frequency is Drude's, unscreened. All electrons are taken to have one mean free path λ, which isn't calculated. Correlations that make electrons heavier are left out."], "values": {"plasma_frequency_eV": 3.06, "rms_fermi_velocity_1e5_m_per_s": 5.06, "resistivity_times_mean_free_path_1e-16_ohm_m2": 28.1, "lowest_plasma_frequency_eV": 2.7, "highest_plasma_frequency_eV": 3.68, "resistivity_times_mean_free_path_along_best_axis_1e-16_ohm_m2": 19.9, "resistivity_times_mean_free_path_along_worst_axis_1e-16_ohm_m2": 35.5}, "structure": {"cell": {"a": 6.84, "c": 5.234}, "sites": [["Ir", "1a", 0, 0, 0], ["Pt", "2d", "1/3", "2/3", 0.5], ["Sb", "6k", 0.3525, 0, 0.2222]], "relaxed_in": "r²SCAN", "starting_structure": "a calculated one from the Alexandria database"}, "ground_state": {"method": "r²SCAN", "program": "dft", "energy_above_hull_meV_per_atom": 108, "magnetic_order": "none"}, "notes_on_the_results": {"notes": ["The plasma frequency is 2.70 eV in the ab plane and 3.68 along c, with a root mean square of 3.06. On their own k-mesh, these sums have 0.33 states per eV and atom at the Fermi level.", "The resistivity times λ is 35.5 × 10⁻¹⁶ Ω m² in the ab plane and 19.9 along c, with a harmonic mean of 28.1."]}, "run_times": {"this_property": ["r²SCAN single point with band energies (9 atoms, 288 k-points, bands at 56 k-points): 27 s on 4 vCPUs (Intel Xeon).", "r²SCAN single point with band energies, 6 runs (9 atoms, 288 k-points): from 11 s to 25 s (both of those: bands at 320 k-points) on 16 vCPUs, summing to 99 s.", "BoltzTraP2, band interpolation and Boltzmann transport, 4 runs (9 atoms, 4 bands): from 5 s (56 irreducible k-points) to 10 s (880 irreducible k-points) on 4 vCPUs (AMD EPYC), summing to 25 s.", "Together these used 30 vCPU-minutes."]}}